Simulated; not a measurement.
{"material": "amorphous Ta₉₅Al₅ oxide", "nominal_atomic_percent": {"Al": 1.45, "O": 71.01, "Ta": 27.54}, "how_its_cells_were_made": "The learned potential PET-MAD-S 1.6 cooled 6 melts of about 100 atoms (starting temperature 4200 to 4500 K) at 92 to 98 K/ps, with its pressure corrected to DFT's, to 45% of their starting temperature, and then to 300 K in a few ps. VASP, in r²SCAN+rVV10 without spin, then relaxed each glass's atoms and volume at 0 K. Springs kept the hot anions from pairing. So fast a quench leaves more disorder than a real glass has, and the composition may really crystallise or unmix.", "cells": 6, "density": {"method": "The volume that VASP's r²SCAN+rVV10 gave after the learned potential's quench.", "known_error": "It was 4% from the measured density (root mean square) in 45 oxide glasses and dense films.", "g_per_cm3": 7.29}, "thermal_conductivity": {"method": "Calculated by the harmonic theory of Allen and Feldman, in r²SCAN+rVV10 without spin, by our plane-wave PAW DFT code. That relaxed each cell's atoms again at its volume, to 0.003 eV/Å, and found its force constants by perturbation theory, at 500 eV and Γ. They were interpolated to 4×4×4 wavevectors, with the long-ranged forces of the Born charges. A mode's diffusivity sums its couplings to the others by the heat flux, and we gave that sum's delta function a Gaussian's standard deviation of 1.1 to 1.2 meV, which is four spacings of the lower half of the modes. The modes have Bose–Einstein statistics, and the structure is frozen at every temperature. Anharmonicity, the long free paths of sound waves, any electrons' heat and a film's interfaces are left out.", "known_error": "It usually reads low, and it failed its check on films. For about 55 bulk oxide glasses at room temperature, it gave a median 0.8 of the measured value, and 0.65 to 1.1 for eight in ten. About a quarter of those were measured as diffusivities, which we multiplied by our own heat capacities. For 19 oxide and nitride films the median was 0.8 too, but that range was 0.5 to 1.6, and it predicted the changes between one laboratory's films no better than assuming none. In–Zn and In–Ga–Zn oxides read 0.45 to 0.75, and no oxide of Hf or Zr could be checked. Other temperatures are nearly unchecked, and the cold values can be much lower still, as Si₃N₄'s was at 100 K.", "numerical_tests": "In tests on three to fourteen oxide cells each, other k-points, a higher cutoff or HSE06 moved the value at 300 K by under 2%. Twice the atoms moved Al₂O₃'s by 2%, and SiO₂'s by −1 ± 8%. VASP's force constants, with our own sum, agreed within 3% in two cells.", "cautions": ["Some of these results are doubtful; see the notes after them."], "at_300_k_w_per_m_k": 0.68, "its_standard_error_over_the_cells": 0.02, "by_cell_at_300_k_w_per_m_k": {"1": 0.681, "2": 0.707, "3": 0.696, "4": 0.715, "5": 0.606, "6": 0.677}, "thermal_diffusivity_at_300_k_mm2_per_s": 0.314, "by_temperature_w_per_m_k": {"100 K": 0.363, "150 K": 0.485, "200 K": 0.571, "250 K": 0.633, "300 K": 0.68, "400 K": 0.743, "500 K": 0.78, "600 K": 0.803}, "notes_on_the_results": {"cautions": ["In cells 1 and 5, some interpolated modes away from Γ are imaginary, and are left out."]}}, "minimum_thermal_conductivity": {"method": "Cahill and Pohl's formula, for comparison, with the speeds of sound from Voigt's averages of VASP's r²SCAN+rVV10 elastic constants. For those a learned potential proposed how the ions follow a strain.", "known_error": "For about 75 oxides and nitrides, the value at 300 K was a median 1.0 times the measured one, and 0.7 to 1.6 for eight in ten. Such cells' Young's moduli average about a fifth under the measured ones, so the speeds are probably a tenth low.", "longitudinal_and_transverse_speeds_km_per_s": [4.04, 2.22], "at_300_k_w_per_m_k": 0.76, "at_high_temperature_w_per_m_k": 0.81}, "thermodynamics": {"method": "Our harmonic sums over the same r²SCAN+rVV10 modes of our DFT code, at constant volume.", "known_error": "They weren't checked against measurements. They leave out anharmonicity, expansion, the glass transition and the configurational entropy.", "heat_capacity_j_per_g_k": {"100 K": 0.129, "150 K": 0.189, "200 K": 0.235, "250 K": 0.271, "300 K": 0.298, "400 K": 0.333, "500 K": 0.355, "600 K": 0.368}, "vibrational_entropy_at_300_k_j_per_k_and_mole_of_atoms": 20.2, "zero_point_energy_mev_per_atom": 72.4}, "vibrations": {"method": "Our sums over the same harmonic r²SCAN+rVV10 modes and Allen–Feldman diffusivities of our DFT code, with the cells pooled. A participation ratio is 1 where all atoms share a mode's energy equally.", "known_error": "They weren't checked against measurements. In four cells of various glasses, VASP's wavenumbers agreed within about 5 cm⁻¹ (root mean square). So small a cell describes the lowest band poorly, and overstates a localised mode's participation ratio.", "columns": ["per cent of the modes", "their mean diffusivity in mm²/s", "per cent of the conductivity at 300 K", "their mean participation ratio at Γ", "per cent of the infrared intensity at Γ, by the Born charges of every cell"], "by_wavenumber_per_cm": {"0 to 100": [10.9, 0.529, 24.8, 0.25, 0.8], "100 to 200": [17.7, 0.34, 25.0, 0.35, 4.3], "200 to 300": [16.1, 0.309, 19.2, 0.39, 13.1], "300 to 400": [13.7, 0.278, 13.2, 0.35, 11.5], "400 to 500": [11.6, 0.185, 6.5, 0.25, 11.0], "500 to 600": [7.5, 0.16, 3.0, 0.16, 16.5], "600 to 700": [8.7, 0.217, 3.8, 0.2, 26.0], "700 to 800": [4.4, 0.2, 1.5, 0.19, 9.3], "800 to 900": [3.8, 0.4, 1.9, 0.22, 4.5], "900 to 1000": [4.7, 0.245, 1.1, 0.17, 2.6], "1000 to 1100": [0.9, 0.068, 0.0, 0.07, 0.4]}}, "dielectric_response": {"method": "Perturbation theory in r²SCAN+rVV10 by our DFT code, on a shifted 2×2×2 mesh, with the ions' part from the harmonic modes at Γ. One soft mode can dominate that part in a cell, so these are medians over every cell.", "known_error": "These weren't themselves checked against measurements. In 356 oxide cells both constants were a median 2% above those of a method in VASP, whose static constant erred by about 25% against measured oxides. That one was 1.6 to 1.8 times too high for five of nine films with much La or Zr, and only 0.4 to 0.6 of the four highest measured constants, those of Nb₂O₅, SrTa₂O₆, LaLuO₃ and a bismuth borate.", "electronic_dielectric_constant": 4.23, "static_dielectric_constant": 19.7, "mean_born_charges_e": {"Al": 3.37, "O": -2.49, "Ta": 6.25}}, "run_times": ["r²SCAN+rVV10 relaxation, perturbation theory with a field and Allen–Feldman sums in our DFT code, 6 runs (97 to 103 atoms): 487 to 1,028 s each on 16 vCPUs (AMD EPYC)."]}